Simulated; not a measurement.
{"formula": "Fe(SO4)F", "space_group": "C2/c", "property": "altermagnetism and spin splitting", "method": {"name": "r²SCAN+U (U = 2.5 eV on Fe)", "program": "dft", "known_error": "Its classing of a given order agreed with a second analysis for all 137 antiferromagnets in our tests, so it is as sure as the calculated order and structure."}, "notes": ["The remaining notes are on the crystal's structure and ground state.", "In our tests on oxides, the gap in r²SCAN with a U missed measured ones by 0.5 eV on average, and was about as often too wide as too narrow.", "r²SCAN+U can choose the wrong magnetic order, or give one to a crystal that really has none."], "structure": {"cell": {"a": 7.345, "b": 7.091, "c": 7.334, "beta": 119.65}, "sites": [["Fe", "4c", 0.25, 0.25, 0], ["S", "4e", 0, 0.1352, 0.25], ["O", "8f", 0.0976, 0.2592, 0.162], ["O", "8f", 0.1615, 0.0174, 0.4187], ["F", "4e", 0, 0.6665, 0.25]], "relaxed_in": "r²SCAN+U (U = 2.5 eV on Fe)", "starting_structure": "a calculated one from the Materials Project"}, "values": {"is_altermagnet": false, "largest_spin_moment_within_a_sphere_μB": 4.04, "best_other_order_less_best_altermagnet_meV_per_magnetic_atom": -1.9}, "measured": ["Measured: ordered moment 4.32 μB (for Fe, at 2 K, by neutron diffraction).", "Measured: ordered moment 4.32 μB (for Fe, 2 K, neutron powder diffraction)."], "ground_state": {"method": "r²SCAN+U", "program": "dft", "energy_above_hull_meV_per_atom": 0, "magnetic_order": "antiferromagnetic"}, "notes_on_the_results": {"notes": ["In the calculated order, spins are opposed in all of the Fe–Fe pairs at 3.69 Å and in half at 5.10 Å. The real crystal's pattern can be another.", "It isn't an altermagnet, since a translation takes one spin's atoms to the other's, which makes the two spins' bands the same at every k-point. Of the orders that were searched, the best altermagnet lies 1.9 meV per Fe higher. That compares the best order of each sort on the structure and k-points of the search's rougher runs, and so leaves out what each gains by relaxing."]}}